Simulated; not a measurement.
{"formula": "Ag3VTe4", "space_group": "Pmn2_1", "property": "effective masses", "method": {"name": "r²SCAN+rVV10 without spin–orbit coupling or phonons, as the bare bands' conductivity masses, averaged over each edge's carriers at 300 K", "program": "The DFT code and BoltzTraP2 26.3.1"}, "notes": ["A carrier's mass is the harmonic mean over directions.", "The distance to the next band is the least at one k-point, among the states within 0.1 eV of the edge.", "Spin–orbit coupling on its heavy atoms can change the masses markedly.", "Coordinates of k are in the reciprocal axes of the conventional cell.", "The remaining notes are on the crystal's structure and ground state.", "r²SCAN+rVV10 puts Cu's and Ag's filled d levels too high, so such a compound's gap is typically 0.6 to 1.1 eV too narrow, and can close."], "caution": "Some of these results are doubtful; see the notes after them.", "values": {"electron_mass_mₑ": 1.8, "electron_masses_by_direction_mₑ": {"along c": 1.1, "along b": 2.2, "along a": 3.2}, "electron_density_of_states_mass_mₑ": 4.3, "effective_density_of_conduction_states_at_300_K_per_cm3": 2.3e+20, "conduction_bottom_at": "zone-boundary point k = (0.5, 0.5, 0.5)", "distance_to_the_next_conduction_band_eV": 0.0, "hole_mass_mₑ": 0.46, "hole_masses_by_direction_mₑ": {"along b": 0.35, "along a": 0.39, "along c": 0.89}, "hole_density_of_states_mass_mₑ": 0.47, "effective_density_of_valence_states_at_300_K_per_cm3": 8.1e+18, "valence_top_at": "zone-boundary point k = (0, 0.5, 0)", "distance_to_the_next_valence_band_eV": 0.65}, "structure": {"cell": {"a": 8.618, "b": 7.554, "c": 7.394}, "sites": [["Ag", "2a", 0, 0.153, 0], ["Ag", "4b", 0.2493, 0.3245, 0.494], ["V", "2a", 0, 0.8243, 0.5118], ["Te", "2a", 0, 0.1346, 0.6284], ["Te", "2a", 0, 0.8262, 0.175], ["Te", "4b", 0.2395, 0.6685, 0.6235]], "relaxed_in": "r²SCAN+rVV10", "starting_structure": "a calculated one from the Alexandria database"}, "ground_state": {"method": "r²SCAN+rVV10", "program": "dft", "energy_above_hull_meV_per_atom": 161, "magnetic_order": "none"}, "notes_on_the_results": {"notes": ["Two bands meet at the conduction bottom, to within 5 meV.", "The gap of these bands, 0.21 eV, is well under HSE06's with spin–orbit coupling, 0.57, so their edges may be other states than the real ones, or have other shapes.", "The remaining notes are on the crystal's structure and ground state.", "Another structure of this formula, one built by analogy with a form of Cu₃VTe₄, in space group P-43m, lies 56 meV per atom below the crystal."], "on_the_method": {"known_error": "These bands' gap is far from HSE06's, which our tests don't cover, and a light band's mass can then be off by a factor of two or more."}}, "run_times": {"this_property": ["r²SCAN+rVV10 single point with band energies, 6 runs (16 atoms, 54 k-points): from 28 s (bands at 30 k-points) to 1.9 min (bands at 190 k-points) on 16 vCPUs, summing to 6.7 min.", "r²SCAN+rVV10 single point with band energies (16 atoms, 54 k-points, bands at 1 k-point): 39 s on 4 vCPUs (Intel Xeon).", "BoltzTraP2, band interpolation and Boltzmann transport (16 atoms, 5 bands, 569 irreducible k-points): 15 s on 4 vCPUs (AMD EPYC).", "Together these used 1.8 vCPU-hours."]}}